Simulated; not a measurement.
{"formula": "NaInTe2", "space_group": "I4/mcm", "property": "the band gap as a Kohn–Sham gap plus an explicit derivative discontinuity", "method": {"name": "the GLLB-SC potential, starting from the crystal as relaxed in r²SCAN+rVV10", "program": "GPAW 26.7.0", "run_in": "GLLB-SC", "in_general": "Kuisma and colleagues' potential (2010) models exact exchange, and jumps when an electron is added. It runs self-consistently on the ground state's structure, in any antiferromagnetic order, without spin–orbit coupling. Against measured gaps (Tran and Blaha's list, 2017), at measured cells, ours err by 0.35 eV without bias for 29 common s–p semiconductors. They average 0.8 eV too high for 19 wide-gap insulators, and 0.9 too low for four copper(I) compounds. GPAW gives the levels and the discontinuity, and our own scripts find the band edges. Any check in JDFTx uses pseudopotentials from an atomic solver of our own, since it can't read GPAW's files."}, "structure": {"cell": {"a": 8.279, "c": 7.198}, "sites": [["Na", "4a", 0, 0, 0.25], ["In", "4b", 0, 0.5, 0.25], ["Te", "8h", 0.1855, 0.6855, 0]], "relaxed_in": "r²SCAN+rVV10", "starting_structure": "a measured one from the Crystallography Open Database"}, "values": {"band_gap_in_GLLB-SC_in_eV": 1.45, "excess_of_the_least_direct_gap_over_the_band_gap_in_GLLB-SC_in_eV": 0.17}, "notes_on_the_results": {"notes": ["Band gap in GLLB-SC, by GPAW, on the structure that r²SCAN+rVV10 gave: 1.45 eV, indirect, from a point near k = (0.22, 0.22, 0) to the zone-boundary point k = (1, 0, 0). The least direct gap is 1.63 eV, at the zone-boundary point k = (1, 0, 0). Here k is in the reciprocal axes of the conventional cell.", "The Kohn–Sham levels lie 1.00 eV apart, and the derivative discontinuity raises the empty ones by 0.45 eV.", "Band gap in r²SCAN+rVV10 itself, by our DFT code in the ground state: 0.96 eV, indirect, from a point near k = (0.19, 0.19, 0) to the zone-boundary point k = (1, 0, 0)."]}, "run_times": {"this_calculation": ["GPAW, GLLB-SC ground state and band-edge search (8 atoms, 72 k-points): 70 s on 16 vCPUs (AMD EPYC)."]}}